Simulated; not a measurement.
{"formula": "YFeGa2", "space_group": "Cmmm", "property": "magnetic ground state among collinear orders", "method": {"name": "r²SCAN", "program": "dft", "known_error": "On metals of V to Ni other than oxides and halides in our tests, it told rightly whether a magnet has a net moment or is an antiferromagnet in 82 of 96, made strong magnets' net moments 14% too large on average, and gave moments to 13 of 22 that have no magnetic order. Its competing phases and elements may have used any of our builds. Put on one zero, their energies agreed within 0.13 meV per atom in nine of ten, but about one magnetic run in fifty ended in another state."}, "notes": ["The moments are spins alone, and a site's is that within a sphere whose radius is about 0.4 of its atom's shortest bond.", "A label such as Ga1 counts that element's sites, in the structure's order.", "r²SCAN puts the magnetic metals Cr, Fe and Co too low in energy beside many of their compounds, so one that has been made can seem unstable, most of all where that element is among its competing phases.", "Plain r²SCAN's moments in the antiferromagnetic metals that we tested were about right where the measured ones are large, but 1 to 2 μB too high where those are about 2 μB or less. Plain r²SCAN also gives moments, small or large, to many metals that have no magnetic order."], "caution": "Some of these results are doubtful; see the notes after them.", "values": {"magnetic_order": "antiferromagnetic", "kind_of_order_is_decided_in_this_method": true, "net_moment_μB_per_formula_unit": 0.0, "site_moments_μB": {"Y": [0.08, -0.08], "Fe": [2.42, -2.42], "Ga1": [0.05, -0.05], "Ga2": [0.04, -0.04], "Ga3": [0.03, -0.03]}, "list_of_orders": [{"order": "the ground state's order (spins opposed in none of the Fe–Fe pairs at 2.56 Å, none at 4.12 Å, none at 4.15 Å and all at 6.52 Å)", "energy_meV_per_magnetic_atom": -25}, {"order": "spins opposed in all of the Fe–Fe pairs at 2.56 Å, all at 4.12 Å, all at 4.15 Å and half at 6.52 Å", "energy_meV_per_magnetic_atom": -4.6}, {"order": "parallel spins", "energy_meV_per_magnetic_atom": 0}, {"order": "spins opposed in none of the Fe–Fe pairs at 2.56 Å, all at 4.12 Å, all at 4.15 Å and half at 6.52 Å", "energy_meV_per_magnetic_atom": 30}]}, "structure": {"cell": {"a": 4.116, "b": 17.557, "c": 4.138}, "sites": [["Y", "4i", 0, 0.3545, 0], ["Fe", "4j", 0, 0.0738, 0.5], ["Ga", "2a", 0, 0, 0], ["Ga", "2c", 0.5, 0, 0.5], ["Ga", "4j", 0, 0.2109, 0.5]], "relaxed_in": "r²SCAN", "starting_structure": "a calculated one from the Open Quantum Materials Database"}, "ground_state": {"method": "r²SCAN", "program": "dft", "energy_above_hull_meV_per_atom": 142}, "notes_on_the_results": {"notes": ["By their coarse meshes of k-points, the list's energies can be several meV off.", "Spins are parallel out to 6.39 Å, and opposed in all of the Fe–Fe pairs at 6.52 Å and in all at 7.72 Å. The spins form (010) layers 2.6 to 6.2 Å apart, two up and two down.", "This is the lowest state found from 18 collinear starts. The list's distances and energies, per Fe, are from rougher runs with fewer k-points, on the structure relaxed from parallel spins. With the two compared states relaxed and with the full k-points, this state lies 28 meV per Fe below parallel spins. The list leaves out further states, from +34 up."]}}